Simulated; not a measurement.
{"formula": "KAlMo2O8", "space_group": "P-3m1", "property": "phonon spectrum", "method": {"name": "harmonic phonons by finite displacements in r²SCAN", "program": "Our DFT code for the forces and phonopy 4.13 for the interpolation, with our own scripts for the force constants and sums", "known_error": "In our tests of r²SCAN, 11 of 136 crystals with a measured structure had an imaginary mode, and in 7 crystals whose lowest mode was at 20i to 73i cm⁻¹, VASP's lay within 9 cm⁻¹ of it."}, "notes": ["The force constants are from frozen waves at 4 distinct wavevectors, on a superlattice that is at least 11 Å across.", "The LO–TO splitting is from Born charges and ε∞ found by perturbation theory in our DFT code with r²SCAN.", "The zone's boundary is listed only where a wave doubles the cell.", "The dispersion's lines are in the reciprocal axes of the conventional cell, and run from Γ up to the wave that doubles the primitive cell. A point with * is interpolated, which is least sure for the lowest branches, and can make a real mode imaginary. At ζ = 0 the longitudinal modes have their shift for that direction.", "A negative frequency is an imaginary one.", "The remaining notes are on the crystal's structure and ground state.", "In a wide-gap oxide of Ti, V, Nb, Ta, Mo or W, the gap in r²SCAN is typically 0 to 15% below the measured edge of absorption, by our tests."], "caution": "Some of these results are doubtful; see the notes after them.", "values": {"has_imaginary_modes": true, "most_imaginary_frequency_cm-1": -23, "most_imaginary_at": "A", "highest_frequency_cm-1": 1028, "optical_frequencies_at_gamma_cm-1": [28, 67, 67, 86, 86, 164, 164, 166, 167, 168, 168, 178, 308, 308, 309, 351, 351, 355, 355, 376, 376, 401, 428, 428, 482, 814, 814, 873, 873, 906, 951, 996, 1016], "frequencies_at_zone_boundary_cm-1": {"A": [-23, -23, 30, 47, 47, 55, 108, 108, 132, 132, 151, 177, 185, 199, 199, 304, 308, 308, 338, 338, 359, 359, 377, 377, 401, 430, 430, 542, 813, 813, 874, 874, 952, 975, 1009, 1017], "L": [-18, 78, 80, 88, 105, 128, 130, 154, 155, 159, 167, 190, 203, 235, 257, 272, 283, 297, 311, 315, 345, 362, 369, 385, 398, 430, 445, 466, 817, 873, 902, 910, 915, 971, 990, 1023], "M": [46, 52, 63, 83, 97, 121, 124, 146, 151, 178, 182, 196, 217, 238, 254, 270, 282, 298, 303, 312, 351, 351, 359, 389, 408, 435, 448, 477, 817, 873, 895, 899, 926, 972, 991, 1028]}, "dispersion_cm-1": {"(ζ, 0, 0)": {"ζ = 0": [0, 0, 0, 28, 67, 67, 86, 93, 164, 164, 166, 167, 168, 170, 178, 308, 309, 310, 351, 355, 355, 376, 376, 394, 401, 428, 482, 483, 814, 814, 873, 906, 951, 992, 996, 1016], "ζ = 1/4*": [36, 45, 54, 88, 89, 98, 121, 124, 141, 149, 167, 169, 191, 203, 212, 296, 299, 307, 338, 341, 345, 365, 375, 389, 402, 432, 462, 481, 815, 847, 873, 910, 938, 983, 992, 1024], "ζ = 1/2": [46, 52, 63, 83, 97, 121, 124, 146, 151, 178, 182, 196, 217, 238, 254, 270, 282, 298, 303, 312, 351, 351, 359, 389, 408, 435, 448, 477, 817, 873, 895, 899, 926, 972, 991, 1028]}, "(ζ, ζ, 0)": {"ζ = 0": [0, 0, 0, 28, 67, 67, 86, 93, 164, 164, 166, 167, 168, 170, 178, 308, 309, 310, 351, 355, 355, 376, 376, 394, 401, 428, 482, 483, 814, 814, 873, 906, 951, 992, 996, 1016], "ζ = 1/3*": [30, 80, 80, 126, 126, 132, 136, 136, 161, 161, 171, 173, 227, 238, 238, 278, 288, 288, 297, 324, 354, 354, 369, 369, 413, 447, 449, 449, 851, 851, 900, 911, 911, 978, 978, 1027], "ζ = 1/2": [46, 52, 63, 83, 97, 121, 124, 146, 151, 178, 182, 196, 217, 238, 254, 270, 282, 298, 303, 312, 351, 351, 359, 389, 408, 435, 448, 477, 817, 873, 895, 899, 926, 972, 991, 1028]}, "(0, 0, ζ)": {"ζ = 0": [0, 0, 0, 28, 67, 67, 86, 86, 164, 164, 167, 168, 168, 176, 178, 308, 308, 310, 351, 351, 355, 355, 376, 376, 401, 428, 428, 541, 814, 814, 873, 873, 951, 975, 1011, 1016], "ζ = 1/4*": [26, 26, 29, 38, 40, 40, 102, 102, 142, 142, 158, 177, 182, 189, 189, 307, 308, 308, 344, 344, 358, 358, 377, 377, 401, 429, 429, 542, 813, 813, 874, 874, 951, 975, 1010, 1017], "ζ = 1/2": [-23, -23, 30, 47, 47, 55, 108, 108, 132, 132, 151, 177, 185, 199, 199, 304, 308, 308, 338, 338, 359, 359, 377, 377, 401, 430, 430, 542, 813, 813, 874, 874, 952, 975, 1009, 1017]}}, "density_of_states": {"bin_width_cm-1": 100, "percent_of_modes": [12, 23, 11, 22, 9, 0, 0, 0, 9, 11, 3], "percent_imaginary": 0.2}, "mean_frequency_cm-1": null, "zero_point_energy_meV_per_atom": null, "vibrational_entropy_J_per_K_mol_atoms": null, "isochoric_heat_capacity_J_per_K_mol_atoms": null}, "measured": ["The measured highest Raman-active phonon that isn't an LO mode is 1003 cm⁻¹, at room temperature, by Raman spectroscopy, on a polycrystal (Wang et al., Materials, 2017).", "A measured frequency includes anharmonicity, which a harmonic one leaves out, and a mode that the measurement doesn't see can lie higher.", "Measured: highest zone-centre phonon 1003 cm⁻¹ (powder, 295 K, Raman spectroscopy)."], "structure": {"cell": {"a": 5.554, "c": 7.024}, "sites": [["K", "1a", 0, 0, 0], ["Al", "1b", 0, 0, 0.5], ["Mo", "2d", "1/3", "2/3", 0.2618], ["O", "2d", "1/3", "2/3", 0.0166], ["O", "6i", 0.158, 0.842, 0.341]], "relaxed_in": "r²SCAN", "starting_structure": "a calculated one from the Materials Project"}, "ground_state": {"method": "r²SCAN", "program": "our DFT code", "energy_above_hull_meV_per_atom": 0, "magnetic_order": "none"}, "notes_on_the_results": {"notes": ["There are imaginary modes at 2 of the 4 wavevectors that were calculated. The lowest calculated mode is 23i cm⁻¹ at A. It has 58% of its kinetic energy on O, 28% on K and 14% on Mo. K moves furthest. So the crystal would probably distort at 0 K, unless zero-point motion prevents it. Heat can make such a structure stable, which harmonic phonons can't show.", "The optical frequencies at Γ are without the shift of the longitudinal modes, which takes none above the highest.", "The sums over the modes don't count as values, since they need every mode to be real. With every imaginary mode, which is 0.2% of all, taken as a real one of the same size, the sums over the zone give a mean frequency of 393 cm⁻¹, a zero-point energy of 73.2 meV per atom, and at 298 K an entropy of 21.8 and a heat capacity of 18.3 J/(K·mol of atoms). The lowest gap in the spectrum runs from 258 to 268 cm⁻¹."]}, "run_times": {"this_property": ["Our DFT code, r²SCAN single point, 42 runs: from 7 s (12 atoms, 4×4×4 k-mesh) to 43 s (24 atoms, 32 k-points) on 4 vCPUs (AMD EPYC), summing to 20 min.", "Our DFT code, r²SCAN DFPT permittivity and Born charges with their ground state (12 atoms, 4×4×4 k-mesh, further k-points of its own for the field's response): 7 s on 16 vCPUs (AMD EPYC).", "phonopy, phonon spectrum and thermal properties from given force constants (12 atoms): 7 s on 4 vCPUs (Intel Xeon).", "phonopy, phonon density of states from given force constants (12 atoms): 3 s on 4 vCPUs (Intel Xeon).", "phonopy, phonon dispersion from given force constants (12 atoms): 1 s on 4 vCPUs (Intel Xeon).", "Together these used 84 vCPU-minutes."]}}